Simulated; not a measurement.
{"formula": "TlI", "space_group": "Pm-3m", "property": "the optical frequencies, with the atoms that move in each", "method": {"name": "lattice dynamics at Γ, starting from the crystal as relaxed in r²SCANh", "program": "our DFT code", "run_in": "r²SCANh", "as_run": ["Our DFT code calculated the vibrations at Γ by perturbation theory in r²SCANh, for the relaxed crystal."], "in_general": "The harmonic frequencies at the zone centre of the primitive cell are calculated in the ground state's own method and magnetic order, for a metal or an insulator. They leave out the longitudinal shift, anharmonicity and the rest of the zone, so they can't show that a crystal is stable. Against 15 or more crystals' measurements, r²SCAN's and HSE06's highest frequency was typically 2 or 3% off, more if soft. Our DFT code gives the force constants, or VASP the forces on displaced atoms, from which our own scripts take them. The scripts impose the crystal's symmetry and the acoustic sum rule, and find the modes."}, "notes": ["Our DFT code calculated the vibrations at Γ by perturbation theory in r²SCANh, for the relaxed crystal."], "structure": {"cell": {"a": 4.243}, "sites": [["Tl", "1a", 0, 0, 0], ["I", "1b", 0.5, 0.5, 0.5]], "relaxed_in": "r²SCANh", "starting_structure": "a calculated one from the Materials Project"}, "values": {"lowest_optical_vibration_at_Γ_in_cm⁻¹": 25, "highest_vibration_at_Γ_without_the_longitudinal_shift_in_cm⁻¹": 25}, "notes_on_the_results": {"notes": ["Optical vibrations at Γ in cm⁻¹: 25 (×3). Its kinetic energy is 62% I and 38% Tl. In a polar crystal these are the transverse frequencies.", "Each element's frequency in cm⁻¹, if one of its atoms moved in every primitive cell, all in step, with the other atoms held, as a root mean square over sites and directions: Tl 15 and I 19. The root mean square of all the frequencies at Γ, with the three acoustic ones as zero, is 17 cm⁻¹."]}, "run_times": {"this_calculation": ["Our DFT code, r²SCANh DFPT Γ-point phonons with their ground state (2 atoms, 256 k-points): 57 s on 16 vCPUs (AMD EPYC)."]}}